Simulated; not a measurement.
{"formula": "CaRuO4F", "space_group": "C2/m", "property": "effective masses", "method": {"name": "r²SCAN without spin–orbit coupling or phonons, as the bare bands' conductivity masses, averaged over each edge's carriers at 300 K", "program": "The DFT code and BoltzTraP2 26.3.1"}, "notes": ["A carrier's mass is the harmonic mean over directions.", "The distance to the next band is the least at one k-point, among the states within 0.1 eV of the edge.", "The moments are held in their order, which a real crystal may have lost at 300 K. Another order, even of nearly the same energy, can halve or double a heavy mass.", "Values are capped at 50 mₑ. A heavier mass is only rough, and the interpolation's noise can make it far too light.", "Coordinates of k are in the reciprocal axes of the conventional cell.", "The remaining notes are on the crystal's structure and ground state.", "r²SCAN can choose the wrong magnetic order, or give one to a crystal that really has none."], "caution": "Some of these results are doubtful; see the notes after them.", "structure": {"cell": {"a": 9.287, "b": 7.473, "c": 6.97, "beta": 104.52}, "sites": [["Ca", "4i", 0.1861, 0, 0.1093], ["Ru", "4i", 0.3532, 0, 0.7193], ["O", "4i", 0.2385, 0, 0.4872], ["O", "4i", 0.4596, 0, 0.2606], ["O", "8j", 0.187, 0.3191, 0.146], ["F", "4i", 0.0294, 0, 0.8221]], "relaxed_in": "r²SCAN", "starting_structure": "a calculated one from the Alexandria database"}, "values": {"electron_mass_mₑ": 4.1, "electron_masses_by_direction_mₑ": {"at 13° from a": 3.2, "at 13° from the normal to the ab plane": 4.7, "along b": 5.0}, "electron_density_of_states_mass_mₑ": 3.7, "effective_density_of_conduction_states_at_300_K_per_cm3": 1.8e+20, "conduction_bottom_at": "zone-boundary point k = (0, 0, 0.5)", "distance_to_the_next_conduction_band_of_its_spin_eV": 0.35, "hole_mass_mₑ": 48, "hole_masses_by_direction_mₑ": {"at 10° from a": 37, "along b": 38, "at 10° from the normal to the ab plane": "over 50"}, "hole_density_of_states_mass_mₑ": 24, "effective_density_of_valence_states_at_300_K_per_cm3": 2.9e+21, "valence_top_at": "near k = (0, 0.3, 0)", "distance_to_the_next_valence_band_of_its_spin_eV": 1.88}, "ground_state": {"method": "r²SCAN", "program": "dft", "energy_above_hull_meV_per_atom": 152, "magnetic_order": "antiferromagnetic"}, "notes_on_the_results": {"notes": ["Holes, whose edge lies at a point near k = (0, 0.3, 0): 36.9 mₑ at 10° from a, 38.0 along b and 110 at 10° from the normal to the ab plane, with a harmonic mean of 48.3. Their density-of-states mass, with all bands and valleys, is 23.5 mₑ. At the edge's own wavevector, the next band of its spin lies 1.96 eV lower. Among the states within 0.1 eV of the edge, that vertical distance falls to about 1.88 eV.", "The gap of these bands, 0.25 eV, is well under HSE06's, 1.62, so their edges may be other states than the real ones, or have other shapes.", "The remaining notes are on the crystal's structure and ground state.", "Against the structure on which the magnetic orders were first compared, the lowest one's relaxation strains the crystal by up to 1.8% and shifts atoms by up to 0.10 Å.", "Without a U, the gap in r²SCAN of a compound with moments on an open d shell can be several times too narrow.", "The ground state leaves out spin–orbit coupling, which is strong on Ru, and can change or remove the moments, and with them the order and any gap."], "on_the_method": {"known_error": "We have no test on magnets or on bands as narrow as its electrons' and holes', whose masses depend strongly on the functional, and whose real carriers often hop as small polarons."}}, "run_times": {"this_property": ["r²SCAN single point with band energies, 5 runs (14 atoms, 192 k-points, spin-polarised): from 21 s (bands at 1 k-point) to 53 s (bands at 320 k-points) on 16 vCPUs (AMD EPYC), summing to 3.3 min.", "BoltzTraP2, band interpolation and Boltzmann transport (14 atoms, 6 bands, 207 irreducible k-points): 5 s on 4 vCPUs (AMD EPYC).", "Together these used 53 vCPU-minutes."]}}